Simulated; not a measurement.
{"formula": "Sr2Ca2CuCo3O12", "space_group": "Pm", "property": "orbital make-up of the electronic states", "method": {"name": "r²SCAN+U (U = 2.3 eV on Co), with Löwdin's projections of the states", "program": "our DFT code", "known_error": "In our tests on eleven compounds of Cr to Ni, VASP's U, which acts on other orbitals than our DFT code's, gave the d states 1 to 9 points more of the valence edge, in one made the lowest empty state another band's, and moved the d states' centre up by up to 0.4 eV and the anion's p down by up to 0.6 in the five where those were compared, while another choice of orbitals often changes a share by 10 to 60% of itself."}, "notes": ["Our DFT code projects the states on free atoms' orbitals, made orthogonal by Löwdin's method, and our own script averages over energy, so counts and shares are approximate.", "A shell's centre is the mean energy of the middle 80% of its filled states, over all its element's atoms, and its marks are the means around their 10% and 90% points. Its count includes its share of the bonds, so a formally empty shell has one too.", "What a shell has below the lowest energy that is counted, as in the 2s bands of N, O and F, is left out, so its count can be short.", "Energies are from the Fermi level, and states are counted down to −12 eV. A shell may have gaps between its marks, so its centre is a mean and needn't be a level. Weight in a distant band can pull a mark far out, and the centre too.", "The U lowers the filled states of the shell that it acts on and raises the empty ones, so these figures depend on its size.", "Densities of states are of both spins, and are converged to about 5%, except beside narrow peaks and in dips. Those at the Fermi level are averaged over about 0.1 eV, so beside a steep edge they take in its tail.", "The rest of the states lies in shells that aren't named, such as most elements' outer s, or in no orbital, as between the atoms. Most metals' empty p shells aren't projected on, so their neighbours' counts and shares take in part of that weight.", "The empty d shells of Sr and Ca are projected on for the shares, and not for the counts.", "The d shells of Sr and Ca are wide enough to take in part of the neighbours' states, so their weight at the Fermi level can be too high.", "The remaining notes are on the crystal's structure and ground state.", "r²SCAN binds monovalent Cu in oxides too weakly against divalent Cu and the metal, by about 0.1 eV for each Cu atom in our test against measurement. So it makes Cu₂O unstable against CuO and Cu, though the real one is stable.", "r²SCAN+U can choose the wrong magnetic order, or give one to a crystal that really has none."], "caution": "The crystal's structure or ground state is in some doubt; see the notes after the results.", "structure": {"cell": {"a": 7.514, "b": 7.665, "c": 7.567, "beta": 89.89}, "sites": [["Sr", "1a", 0, 0, 0], ["Sr", "1a", -0.0052, 0, 0.5052], ["Sr", "1b", 0.013, 0.5, 0.4958], ["Sr", "1b", 0.5098, 0.5, 0.9872], ["Ca", "1a", 0.4926, 0, 0.5072], ["Ca", "1a", 0.4913, 0, 0.9974], ["Ca", "1b", 0.0195, 0.5, 0.9871], ["Ca", "1b", 0.51, 0.5, 0.481], ["Cu", "2c", 0.2557, 0.2502, 0.7456], ["Co", "2c", 0.2556, 0.2497, 0.2461], ["Co", "2c", 0.7509, 0.2507, 0.7462], ["Co", "2c", 0.7523, 0.2502, 0.2444], ["O", "1a", 0.2862, 0, 0.2597], ["O", "1a", 0.2495, 0, 0.731], ["O", "1a", 0.76, 0, 0.7823], ["O", "1a", 0.7292, 0, 0.2016], ["O", "1b", 0.2289, 0.5, 0.2284], ["O", "1b", 0.2609, 0.5, 0.759], ["O", "1b", 0.7618, 0.5, 0.2881], ["O", "1b", 0.728, 0.5, 0.7033], ["O", "2c", 0.2377, 0.2373, 0.0064], ["O", "2c", 0.2821, 0.2662, 0.4861], ["O", "2c", 0.5165, 0.2694, 0.2248], ["O", "2c", 0.5112, 0.2307, 0.7764], ["O", "2c", 0.7226, 0.2107, 0.4965], ["O", "2c", 0.784, 0.2945, -0.004], ["O", "2c", 0.9943, 0.2607, 0.7276], ["O", "2c", 0.9906, 0.2311, 0.2669]], "relaxed_in": "r²SCAN+U (U = 2.3 eV on Co)", "starting_structure": "a calculated one from the Materials Project"}, "values": {"filled_shells": {"Cu 3d": {"electrons_per_atom": 9.0, "centre_eV": -3.29, "lower_mark_eV": -5.2, "upper_mark_eV": -1.0}, "Co 3d": {"electrons_per_atom": 6.8, "centre_eV": -4.86, "lower_mark_eV": -6.8, "upper_mark_eV": -1.4}, "O 2p": {"electrons_per_atom": 5.0, "centre_eV": -2.43, "lower_mark_eV": -5.5, "upper_mark_eV": -0.5}}, "states_at_the_fermi_level_per_eV_per_atom": 0.21, "mean_states_per_eV_per_atom_in_ranges_from_the_fermi_level": {"−1.5 to 0 eV": 0.95, "−0.3 to 0 eV": 0.41, "0 to 0.3 eV": 0.16, "0 to 1.5 eV": 0.32}, "shares_at_the_fermi_level_percent": {"O 2p": 76, "Cu 3d": 11, "Co 3d": 9, "Ca 3d": 1, "the rest": 3}, "states_at_the_fermi_level_per_eV_per_atom_of_its_element": {"Sr 4d": 0.01, "Ca 3d": 0.012, "Cu 3d": 0.47, "Co 3d": 0.13, "O 2p": 0.27}}, "ground_state": {"method": "r²SCAN+U", "program": "our DFT code", "energy_above_hull_meV_per_atom": 118, "magnetic_order": "ferromagnetic"}, "notes_on_the_results": {"notes": ["Within 1.5 eV of the Fermi level the density of states, per eV and atom and averaged over about 0.1 eV, is highest (1.21) at −0.95 eV. It stays above half of that from −2.28 to −0.28 eV, which reaches beyond those 1.5 eV. Within 1.5 eV of the Fermi level it is lowest (0.14) at +0.55 eV.", "The remaining notes are on the crystal's structure and ground state.", "The crystal's relaxation moved far from the starting structure.", "The electrons with a U may settle in several states, and this is the lowest that a search found in this cell.", "The crystal comes out as a metal with its U, which suits insulators: a U favours moments, and an order of charges or orbitals that would open a gap can be missed."]}, "run_times": {"this_property": ["Our DFT code, r²SCAN+U single point with density of states, 4 runs (40 atoms, 9×9×9 k-mesh for the density of states, spin-polarised): from 20 min (5×5×5 k-mesh) to 46 min (7×7×7 k-mesh) on 16 vCPUs (Intel Xeon), summing to 2.4 h.", "Of these, the runs added for the analysis of the shells (methods run: r²SCAN+U) used 17 vCPU-hours.", "Of these, the runs added for the analysis of the Fermi level (methods run: r²SCAN+U) used 21 vCPU-hours.", "A calculation may also rest on runs that weren't added for it."]}}